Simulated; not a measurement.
{"formula": "FePd4PtP", "space_group": "P4/mmm", "property": "relaxed structure and formation energy", "method": {"name": "r²SCAN", "program": "dft", "known_error": "On magnetic metals in our tests, it missed measured formation enthalpies by 0.08 eV per atom and volumes by 2% on average. Its competing phases and elements may have used any of our builds. Put on one zero, their energies agreed within 0.13 meV per atom in nine of ten, but about one magnetic run in fifty ended in another state."}, "notes": ["A learned potential took the relaxation's first steps, and DFT finished it. No distortion of lower symmetry was looked for, except any that an order of spins or orbitals brings, so the crystal may be unstable against one.", "The values with spin–orbit coupling rest on a further run, with no atom moved and the spins started along c. All the others leave it out.", "The hull is built from a list of measured and predicted phases of these elements, in the same method. Most of those were relaxed by a learned potential and then loosely by DFT, which in a few left the potential's cell as it was.", "In our tests the cohesive energies of 22 transition metals missed by 0.4 eV per atom on average, and a compound carries its elements' errors in proportion.", "The states at the Fermi level are averaged over about 0.1 eV.", "Our list of phases has no other structure of this formula, so none was compared.", "r²SCAN puts the magnetic metals Cr, Fe and Co too low in energy beside many of their compounds, so one that has been made can seem unstable, most of all where that element is among its competing phases. In our tests, the formation energies of CoSb, Co₂P, Zr₂Co, HfCo₂, FeGe, FeSi and Cr₃Si lay about 0.1 to 0.2 eV per atom above measured ones, but those of Pt's alloys with Cr or Fe (CrPt₃, FePt, FePt₃ and Fe₃Pt) lay about as far below.", "A non-collinear magnetic order, of which none was calculated, may be lower.", "r²SCAN can give a metal moments that are too large, or that the real one lacks, and can choose the wrong order."], "values": {"formation_energy_eV_per_atom": -0.401, "energy_above_hull_meV_per_atom": 2, "cohesive_energy_eV_per_atom": 4.71, "band_gap_eV": 0.0, "states_at_fermi_level_per_eV_per_atom": 0.27, "unenhanced_sommerfeld_coefficient_mJ_per_K2_per_mol_of_atoms": 0.63, "density_g_per_cm3": 11.41, "volume_Å3_per_atom": 14.72, "magnetic_order": "antiferromagnetic", "kind_of_order_is_decided_in_this_method": true, "net_moment_μB_per_formula_unit": 0.0, "formation_energy_with_spin_orbit_eV_per_atom": -0.391, "band_gap_with_spin_orbit_eV": 0.0, "states_at_fermi_level_with_spin_orbit_per_eV_per_atom": 0.27, "dimensions_of_bonding": 3, "is_polar": false, "nearest_neighbours_Å": {"Pd–P": 2.41, "Fe–Pt": 2.74}, "neighbours": {"Fe": "4 Pt at 2.74 Å and 8 Pd at 2.78 Å [cuboctahedron]", "Pd": "2 P at 2.41 Å (107° apart), 5 Pd (4 at 2.74 and 1 at 2.86 Å), 2 Fe at 2.78 Å and 2 Pt at 2.78 Å", "Pt": "4 Fe at 2.74 Å and 8 Pd at 2.78 Å [cuboctahedron]", "P": "8 Pd at 2.41 Å [PPd₈ cube]"}, "shortest_distances_of_other_pairs_Å": {"Fe–Fe": 3.87, "Pt–Pt": 3.87}, "lowest_mixture_of_other_formulas": [{"formula": "Pd3P", "space_group": "Pnma", "share_of_atoms": 0.381, "formation_energy_eV_per_atom": -0.509, "structure_is_from": "the Materials Project"}, {"formula": "FePd5P", "space_group": "P4/mmm", "share_of_atoms": 0.333, "formation_energy_eV_per_atom": -0.379, "structure_is_from": "OQMD"}, {"formula": "FePdPt2", "space_group": "P4/mmm", "share_of_atoms": 0.191, "formation_energy_eV_per_atom": -0.261, "structure_is_by_analogy": true}, {"formula": "FePt", "space_group": "P4/mmm", "share_of_atoms": 0.095, "formation_energy_eV_per_atom": -0.341, "structure_is_from": "the Materials Project"}], "energy_above_that_mixture_meV_per_atom": 2}, "structure": {"cell": {"a": 3.875, "c": 6.862}, "sites": [["Fe", "1a", 0, 0, 0], ["Pd", "4i", 0, 0.5, 0.2913], ["Pt", "1c", 0.5, 0.5, 0], ["P", "1d", 0.5, 0.5, 0.5]], "relaxed_in": "r²SCAN", "before_relaxation": {"source": "a calculated one from the Open Quantum Materials Database", "space_group": "P4/mmm", "cell": {"a": 3.911, "c": 6.892}, "sites": [["Fe", "1a", 0, 0, 0], ["Pd", "4i", 0, 0.5, 0.2909], ["Pt", "1c", 0.5, 0.5, 0], ["P", "1d", 0.5, 0.5, 0.5]]}}, "notes_on_the_results": {"notes": ["The formation energy is relative to ferromagnetic bcc Fe, fcc Pd (ferromagnetic in r²SCAN, unlike the real metal; the moments lower that metal by about 10 meV per Pd atom), fcc Pt and black P (measured enthalpies usually start from red P or else from white P, which lies higher).", "Its electrons could fill whole bands, but these overlap the next by at least 1.22 eV."]}, "run_times": {"relaxation_and_ground_state": ["The learned potential PET-OMat, first guess at the structure, which DFT may not use (7 atoms): 9 s on 4 vCPUs (AMD EPYC).", "r²SCAN single point, 10 runs: from 8 s (7 atoms, 392 k-points, light settings) to 38 s (7 atoms, 810 k-points, spin-polarised) on 4 vCPUs, summing to 3.6 min.", "r²SCAN single point, 3 runs (14 atoms, spin-polarised): from 11 s (250 k-points, light settings) to 14 s (486 k-points) on 16 vCPUs (AMD EPYC), summing to 38 s.", "r²SCAN relaxation, 3 runs (spin-polarised, 4 steps): from 11 s (7 atoms, 384 k-points) to 19 s (14 atoms, 486 k-points) on 16 vCPUs (AMD EPYC), summing to 41 s.", "r²SCAN single point with band energies (14 atoms, 486 k-points, bands at 123 k-points, spin-polarised): 20 s on 16 vCPUs (AMD EPYC).", "r²SCAN single point with density of states (14 atoms, 128 k-points, 1,024-point k-mesh for the density of states, spin-polarised): 17 s on 16 vCPUs (AMD EPYC).", "r²SCAN+SOC single point with density of states (14 atoms, 128 k-points, 1,024-point k-mesh for the density of states): 74 s on 16 vCPUs (AMD EPYC).", "Together these used 66 vCPU-minutes."]}}